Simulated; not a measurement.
{"formula": "Ru2AsP3", "space_group": "Pm", "property": "band gap under pressure", "method": {"name": "r²SCAN, from cells of slightly less and more volume with the shape and atoms relaxed, at 0 K", "program": "dft", "known_error": "In our tests of r²SCAN on nine mostly stiff crystals without moments, the gap's dE/d ln V was on average 1.0 eV from the measured one and its dE/dP 7 meV per GPa, though a soft crystal's error per GPa can be many times that."}, "caution": "Some of these results are doubtful; see the notes after them.", "structure": {"cell": {"a": 5.197, "b": 2.923, "c": 5.98, "beta": 90.81}, "sites": [["Ru", "1a", 0, 0, 0], ["Ru", "1b", 0.4843, 0.5, 0.5135], ["As", "1a", 0.8341, 0, 0.3807], ["P", "1a", 0.1681, 0, 0.6423], ["P", "1b", 0.332, 0.5, 0.134], ["P", "1b", 0.6586, 0.5, 0.882]], "relaxed_in": "r²SCAN", "starting_structure": "a calculated one from the Open Quantum Materials Database"}, "values": {"gap_slope_with_pressure_meV_per_GPa": -1.8, "gap_slope_with_log_volume_eV": 0.34, "least_direct_gap_slope_with_log_volume_eV": -1.26, "hydrostatic_bulk_modulus_GPa": 186}, "ground_state": {"method": "r²SCAN", "program": "dft", "energy_above_hull_meV_per_atom": 14, "band_gap_eV": 0.45, "magnetic_order": "none"}, "notes_on_the_results": {"notes": ["With 2% less and more volume (steps of 0.02 in ln V), and the shape and atoms relaxed, the pressure changes by +3.90 and −3.55 GPa, which is a bulk modulus of 186 GPa. Each 1% of volume changes a by 0.24%, b by 0.46% and c by 0.29%, and the angles too.", "The r²SCAN gap changes by −8 meV when squeezed and by +5 meV when stretched, so dE/d ln V is 0.34 eV and dE/dP is −1.8 meV per GPa.", "The least direct gap changes by +25 meV when squeezed and by −26 meV when stretched, so its dE/d ln V is −1.26 eV and its dE/dP is 6.8 meV per GPa.", "A slope of under 1 eV in the volume is within the method's error, so even its sign is unsure.", "The remaining notes are on the crystal's structure and ground state.", "In r²SCAN, a gap as narrow as this crystal's is often half the real one, or less."]}, "run_times": {"this_property": ["r²SCAN relaxation in a fixed cell, 7 runs (6 atoms, 420 k-points): from 8 s (1 step) to 25 s (5 steps) on 16 vCPUs (AMD EPYC), summing to 1.7 min.", "r²SCAN single point with band energies, 3 runs (6 atoms): from 17 s to 21 s (both of those: 240 k-points, bands at 84 k-points) on 4 vCPUs (AMD EPYC), summing to 56 s.", "Together these used 31 vCPU-minutes."]}}